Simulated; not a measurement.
{"formula": "La2Pd5Ga", "space_group": "I4mm", "property": "optical response and colour of a metal", "method": {"name": "r²SCAN", "program": "dft", "known_error": "In our tests on 21 metals, its reflectance near 633 nm missed the measured one by 4 percentage points in the median, but by 19 to 28 in copper, TiN and AuAl₂, and in an earlier test by 38 in VN."}, "notes": ["The spectrum is that of independent particles, without local fields or spin–orbit coupling. The free electrons' damping isn't calculated, but taken as 0.1 eV. The transitions between bands are smeared by 0.1 eV, and their lifetimes, which would smooth peaks and dips, are left out.", "A reflectance is a flat surface's at normal incidence, and the colour is that of its mirror reflection in daylight. They and ε are means over polarisations. The film is free-standing and has that mean ε, and the sunlight is AM1.5G. The sphere is far smaller than the wavelength, and a value for a range is a mean over photon energy. The dip is the lowest clear local minimum from 390 to 750 nm, and its place is only rough.", "r²SCAN misplaces the f levels of La, so the transitions from or to them are unreliable.", "The lowest plasmon is taken as the first energy at which ε₁ rises through zero with an ε₂ under 2, or under 5 if that zero is sharp. The strongest peak of energy loss can lie far higher. Over 8 eV ε₁ often grazes zero, so the plasmon can be many eV wide, and another zero could have counted. Its energy hasn't been tested against measurement."], "values": {"unscreened_plasma_energy_of_free_electrons_eV": 2.83, "least_unscreened_plasma_energy_over_polarisations_eV": 2.37, "polarisation_of_plasmon_and_onset": "along c", "lowest_plasmon_eV": 11.51, "interband_onset_eV": null, "reflectance_percent": {"450 nm": 42, "550 nm": 48, "633 nm": 51, "650 nm": 51}, "permittivity_at_633_nm": {"ε1": -0.81, "ε2": 16}, "dip_in_reflectance": {"wavelength_nm": 400, "reflectance_percent": 40}, "interband_ε2": {"0.5 eV": 36, "0.75 eV": 52, "1 eV": 41, "1.25 eV": 34, "1.5 eV": 22, "2 eV": 16, "3 eV": 11, "5 eV": 8.5}, "plasmonic_quality_−ε1/ε2_at_633_nm": 0.05, "colour_CIELAB": {"L*": 75, "a*": 2, "b*": 7, "C*": 7}, "sunlight_absorbed_by_an_opaque_piece_percent": 46, "daylight_through_a_10_nm_film_percent": 33, "width_of_hyperbolic_range_eV": 0.0, "absorption_of_a_small_sphere_in_water_um2_per_um3": {"400 to 700 nm": 18, "700 to 1350 nm": 5.7}, "mean_interband_ε2_from_800_to_2500_nm": 39}, "structure": {"cell": {"a": 6.242, "c": 8.46}, "sites": [["La", "4b", 0, 0.5, 0], ["Pd", "2a", 0, 0, 0.0214], ["Pd", "8c", 0.2222, 0.2222, 0.2555], ["Ga", "2a", 0, 0, 0.7249]], "relaxed_in": "r²SCAN", "starting_structure": "a calculated one from the Alexandria database"}, "ground_state": {"method": "r²SCAN", "program": "dft", "energy_above_hull_meV_per_atom": 90, "magnetic_order": "none"}, "notes_on_the_results": {"notes": ["The free electrons' plasma energy is 2.83 eV (2.4 across c and 3.6 along c). The plasmon is given for light polarised along c, where the crystal conducts best. That polarisation's ε₁ first rises through zero at 0.58 eV, but with an ε₂ of 35 that is too damped to count as a plasmon. The lowest zero that is sharp, or has little loss, is the plasmon at 11.51 eV.", "Up to 8 eV, the mean ε₂ of the transitions between bands has a local peak of 54 at 0.8 eV. For light polarised along c, the ε₂ of the transitions between bands is already over 1 at 0.3 eV, the lowest energy that is looked at, so no onset is given. A clear window, in which it stays under 1 just above the plasmon, is looked for only where the plasmon lies under 5 eV.", "At 633 nm, by axis, ε is −2.7 + 17i across c and 3.0 + 13i along c. Depending on the polarisation, it reflects 55% across c and 43% along c, a contrast of 11 points by the unrounded values.", "The absorption of a small sphere of it in water has no strong, clear peak between 0.5 and 5 eV, but rises to 61 μm² per μm³ by 5 eV. The sphere's plasmon needs ε₁ near −3.5 and a small ε₂.", "From 1.60 eV to 2.53 eV, ε₁ is negative for one polarisation and positive for another, and that is the widest of several such stretches. But to count as hyperbolic it has to be larger in size than ε₂ in both, and no such range is 0.05 eV wide. Within that stretch it comes nearest at 2.12 eV, where ε is −3.0 + 16i across c and 2.5 + 12i along c."]}, "run_times": {"this_property": ["r²SCAN single point with independent-particle optics (8 atoms, 7×7×7 k-mesh, 161 bands, k·p interpolation between the k-points): 3.6 min on 4 vCPUs (Intel Xeon)."]}}